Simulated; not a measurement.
{"formula": "PaSb2", "space_group": "P4/nmm", "property": "magnetic ground state among collinear orders", "method": {"name": "r²SCAN+rVV10", "program": "dft", "known_error": "On compounds of Ce, Yb and the actinides in our tests, it told rightly whether a magnet has a net moment or is an antiferromagnet in 29 of 41, and gave moments to 30 of 43 that have no magnetic order."}, "notes": ["The moments are spins alone, and a site's is that within a sphere whose radius is about 0.4 of its atom's shortest bond.", "The values with spin–orbit coupling rest on a further run, with no atom moved and the spins started along c. All the others leave it out.", "Few compounds of Pa have been made, so a missing competing phase is likelier than usual.", "A partly filled 5f shell has several states in r²SCAN, and a calculation can end in one that is up to 0.1 eV per atom above the lowest, with another gap and another ranking of the magnetic orders. In our tests, r²SCAN's volumes for metals with moments on uranium, plutonium or americium ran from 6% too small to 15% too large.", "DFT can miss strong correlation in the 5f bands of protactinium, so the real states at the Fermi level may be quite different."], "caution": "Some of these results are doubtful; see the notes after them.", "structure": {"origin_choice": 2, "cell": {"a": 4.309, "c": 8.733}, "sites": [["Pa", "2c", 0.25, 0.25, 0.2754], ["Sb", "2a", 0.75, 0.25, 0], ["Sb", "2c", 0.25, 0.25, 0.6371]], "relaxed_in": "r²SCAN+rVV10", "starting_structure": "a calculated one from the Materials Project"}, "values": {"magnetic_order": "antiferromagnetic", "kind_of_order_is_decided_in_this_method": false, "net_moment_μB_per_formula_unit": 0.0, "site_moments_μB": {"Pa": [0.34, -0.34]}, "with_spin_orbit": {"sizes_of_spin_moments_μB": {"Pa": 0.0}}, "without_it_on_the_same_k_points": {"sizes_of_spin_moments_μB": {"Pa": 0.2}}, "list_of_orders": [{"order": "the ground state's order (spins opposed in all of the Pa–Pa pairs at 4.97 Å and none at 5.69 Å)", "energy_meV_per_magnetic_atom": -1.0}, {"order": "no moments", "energy_meV_per_magnetic_atom": 0}]}, "ground_state": {"method": "r²SCAN+rVV10", "program": "dft", "energy_above_hull_meV_per_atom": 0}, "notes_on_the_results": {"notes": ["By their coarse meshes of k-points, the list's energies can be several meV off.", "The moments on protactinium are the spins alone, without the orbital moment, which opposes the spin and is usually as large or larger. The real moments on protactinium, and their order, may be quite different, and in many such metals they vanish.", "The magnetic order is undecided, since the lowest states are too close to rank with confidence. The values are for one of them. Spins are parallel out to 4.31 Å, and opposed in all of the Pa–Pa pairs at 4.97 Å and in none at 5.69 Å. The spins form (001) layers 3.9 to 4.8 Å apart, two up and two down. Only some starts reach its moments, and DFT often gives such a metal moments that the real one lacks, so this one's may not be real.", "This is the lowest state found from eight collinear starts. The list's distances and energies, per Pa, are from rougher runs with fewer k-points, on the structure relaxed from parallel spins. With the full k-points, and relaxed only where that promised a gain, this state lies 1.4 meV per Pa below the state without moments. Relaxing this order promised next to no gain, so its structure is the one to which the parallel start relaxed.", "Spin–orbit coupling takes the ground state's density of states at the Fermi level from 0.78 to 1.02 per eV per atom. So large a change may come from a sharp peak, and is then unreliable.", "The moments vanish in a run with spin–orbit coupling, so the magnetic order that is given may exist only without it."]}}